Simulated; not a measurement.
{"step": "TiI4* + Al* → TiI3* + AlI*", "face": "Al₃Ti(110)", "about": "Part of a network of reactions for the thermal atomic layer deposition of Al3Ti on itself. The slab was cut from the crystal at rev-vdW-DF2's lattice (a = 3.833, c = 8.610 Å), and is 8.1 Å thick, with its lowest 57% of atoms held and Al outermost. In rev-vdW-DF2 it had the lowest surface energy of 23 endings of 9 low-index faces that aren't polar, each in its smallest cell, at chemical potentials midway between those of the film's equilibria with its two neighbouring solids. In rev-vdW-DF2's tests of this slab with Cl, CO and an adatom, a finer k-mesh than the energies' moved an energy of adsorption by up to 0.03 eV (1.9%), a wider cell (where the site was the same) by 0.007 eV (0.5%), and more held layers by 0.07 eV (4.5%), where the percentages are of those energies' mean size.", "method": "Plane-wave PAW DFT in our DFT code. rev-vdW-DF2 made the structures and vibrations, from starts that learned potentials proposed, and r²SCAN+rVV10, optB88-vdW and RPBE are single points on those structures. optB88-vdW is close kin to rev-vdW-DF2, so their agreement shows little, and RPBE has no dispersion, so it binds large fragments too weakly. A star marks what is adsorbed. Each fragment is alone in its cell on a clean face, where a film that grows is crowded and rough. Energies are electronic, with no zero-point energy unless they say so. The slab is Al66Ti18, with its lowest 48 atoms held, in a cell of 1.40 nm² by 25 Å, with a dipole correction. Its k-mesh is 2×2 shifted for structures and 3×3 shifted for energies, which are extrapolated from a Gaussian smearing of 0.2 eV. Each energy had a search for lower electronic states. rev-vdW-DF2's also tested for a magnet, and the other methods have spin only where it found one. Wavenumbers are with the slab held still, so by the reduced mass the stretch of a bond to one of its atoms is too low, by up to about half where that atom is much the lighter. Reactants and products are each at their lowest found, and apart, from runs that aren't among those timed here. For a metal complex that any cycle doses, a whole silane, H2, O2, O3 and N2O, that is only among the forms in which it lands from the gas. Atoms count as bonded within 1.22 times the sum of their covalent radii plus 0.1 Å, and hollows of different stacking aren't told apart.", "search": "The learned potential PET-MAD began 18 scans and 40 guesses with the bonds half made, and refined the lowest, which it also tried at 24 other places. Another learned potential climbed from 32 copies of the lowest tops. DFT tried 2 of the lowest paths, and a lower one may exist. Moves between sites and conformers are taken to be faster than the step. One calculator jumped between all these structures, which is the likely cause of any warning on its trajectory's energy.", "known_errors": ["Against 15 barriers of small molecules on Ru, Rh, Ir and NiAl, derived from measurements (three are those of functionals that match molecular beams, one of them RPBE), the mean absolute error was 0.41 eV (46% of the mean size) in rev-vdW-DF2, 0.50 (55%) in r²SCAN+rVV10, 0.35 (39%) in optB88-vdW and 0.16 (18%) in RPBE. On average rev-vdW-DF2 put the 7 from the gas 0.56 eV (77%) too low, the 5 splittings on the surface 0.29 eV (31%) too low and the 3 recombinations 0.28 eV (22%) too high. In rev-vdW-DF2, 29 differences between them of over 0.2 eV (0.87 on average) were 58% off, and 86% had the right sign. So rev-vdW-DF2 missed our pass mark (0.2 eV and 25%, with differences under 50% off and 85% right in sign). RPBE met it. Trends between faces are barely tested. No measured case had a halogen, a precursor or a large ligand, or was on Mo or a silicide.", "In all 26 whole reactions that were checked against tabulated enthalpies (of metal halides, carbonyls and RuO₄), all four methods put the way from the gaseous precursor to the film too far uphill, by a mean 1.6 to 1.9 eV a molecule (47% to 57% of the mean size). Their spread doesn't show this error, and how it's shared among the steps is unknown.", "A random 162 steps were searched again on PET-MAD alone, about three times as hard and from another seed. In rev-vdW-DF2 its top was over 0.1 eV lower (about 14% of a typical barrier) in 24, and that much higher in 11. Only 10 of the lower ones were converged saddles that lead to the products, and those were at most 0.5 eV lower.", "As a test of the program alone, VASP made r²SCAN+rVV10 single points on the same structures for 1099 steps of smaller fragments without spin. Its barriers differed from our DFT code's by a mean 0.004 eV (0.6% of their mean size), and by at most 0.03."], "outcome": "The top is a saddle that was converged on DFT's forces, with a negative curvature along its mode. DFT relaxations from its two sides gave the structures before and after it. Those could stop at 0.05 eV/Å, so either may be a shelf and no true minimum.", "top_above_the_reactants_eV": {"rev-vdW-DF2": 0.29, "r²SCAN+rVV10": 0.36, "optB88-vdW": 0.28, "RPBE": 0.29, "range": "0.08 eV, 26% of their mean size (0.08 eV without RPBE)"}, "reaction_energy_eV": {"rev-vdW-DF2": -0.24, "r²SCAN+rVV10": -0.25, "optB88-vdW": -0.23, "RPBE": -0.42, "range": "0.19 eV, 67% of their mean size (0.02 eV without RPBE)", "signs": "agree"}, "rates": {"about": "By transition-state theory, at kT/h over the highest in free energy of the top and the two sides, with no tunnelling, diffusion or count of equivalent paths. Where two fragments meet, a constant is per site, and is to be multiplied by both coverages. The adsorbate's atoms vibrate harmonically on a rigid slab, with imaginary modes and those under 50 cm⁻¹ raised to that, which understates the entropy of what is loosely bound.", "°C": [200, 300, 400], "forward": {"rev-vdW-DF2_zero_point_change_to_the_top_eV": -0.01, "rev-vdW-DF2_prefactor_over_the_top_at_300_°C_per_s": "6.1e+12", "log10_rate_constant_per_s": {"rev-vdW-DF2": [9.8, 10.3, 10.7], "r²SCAN+rVV10": [9.0, 9.7, 10.2], "optB88-vdW": [9.9, 10.4, 10.8], "RPBE": [9.7, 10.3, 10.7], "range": [0.9, 0.7, 0.6], "range_without_RPBE": [0.9, 0.7, 0.6]}}, "backward": {"rev-vdW-DF2_zero_point_change_to_the_top_eV": -0.01, "rev-vdW-DF2_prefactor_over_the_top_at_300_°C_per_s": "1.7e+12", "log10_rate_constant_per_s": {"rev-vdW-DF2": [6.7, 7.7, 8.4], "r²SCAN+rVV10": [5.8, 7.0, 7.8], "optB88-vdW": [6.9, 7.9, 8.5], "RPBE": [4.8, 6.1, 7.0], "range": [2.1, 1.8, 1.5], "range_without_RPBE": [1.1, 0.9, 0.7]}}}, "in_rev-vdW-DF2": {"apart": {"TiI4*": "Ti to 4 Al and 1 Ti; I to 1 Al (×4)", "Al*": "Al to 5 Al", "AlI*": "Al to 4 Al and 1 Ti", "TiI3*": "Ti to 4 Al and 1 Ti; I to 1 Al (×2); I to 2 Al"}, "along_the_path": {"before": {"eV_against_the_top_on_the_structures_mesh": -0.35, "parting_Ti1–I5_Å": 2.86, "forming_I5–Al6_Å": 4.54, "bonded": "Ti to 4 Al and 1 Ti; I to 1 Al (×4); Al to 5 Al"}, "top": {"eV_against_the_top_on_the_structures_mesh": 0.0, "parting_Ti1–I5_Å": 4.49, "forming_I5–Al6_Å": 3.2, "bonded": "Ti to 4 Al and 1 Ti; I to 1 Al (×4); Al to 5 Al"}, "after": {"eV_against_the_top_on_the_structures_mesh": -0.56, "parting_Ti1–I5_Å": 6.35, "forming_I5–Al6_Å": 2.51, "bonded": "Ti to 4 Al and 1 Ti; I to 1 Al (×2); I to 2 Al; Al to 4 Al and 1 Ti"}}, "at_the_top": {"bonds_to_the_slab_Å": {"Ti1–Ti(s)": [2.68], "Ti1–Al(s)": [2.85, 2.94, 2.95, 3.0], "I2–Al(s)": [2.85], "I3–Al(s)": [2.76], "I4–Al(s)": [2.82], "I5–Al(s)": [2.75], "Al6–Al(s)": [2.65, 2.76, 2.77, 2.87, 2.93]}, "own_bonds_Å": {"Ti1–I2": 2.72, "Ti1–I3": 2.81, "Ti1–I4": 2.83, "I5–Al6": 3.2}, "bader_charge_e": -1.24, "bader_charges_e": {"Ti1": 1.04, "I2": -0.58, "I3": -0.62, "I4": -0.6, "I5": -0.64, "Al6": 0.16}, "work_function_eV": {"clean": 4.3, "with_it": 4.63}, "d_band_centre_of_the_bonded_atoms_when_clean_eV": 1.23, "moment_of_the_cell_μB": 0.77, "largest_move_of_a_slab_atom_Å": 0.24, "wavenumbers_cm-1": "34i 18 25 30 44 50 58 72 76 79 87 96 108 174 185 191 196 229", "structure_Å": "Ti1 0.00 0.00 1.43; I2 -2.02 1.29 2.72; I3 0.94 -2.27 2.80; I4 2.01 1.55 2.69; I5 -3.42 -2.61 2.70; Al6 -5.70 -4.37 1.30; Ti(s) -0.11 -0.06 -1.25; Al(s) -1.47 -2.19 -0.02; Al(s) 1.25 2.15 0.05; Al(s) 1.29 -2.27 0.06; Al(s) -1.50 2.14 0.06; Al(s) -4.21 -2.15 0.11; Al(s) -5.53 -4.37 -1.34; Al(s) -6.85 -2.22 0.02; Al(s) -4.21 -6.49 0.07; Al(s) -6.89 -6.53 0.03"}}, "doubts": ["Some of these results are doubtful; see the notes after them."], "notes_on_the_results": {"doubts": ["TiI4* has a moment in r²SCAN+rVV10 that differs from rev-vdW-DF2's by over 2 μB, so that energy may include the slab's own magnetism.", "The top has a moment in r²SCAN+rVV10 that differs from rev-vdW-DF2's by over 2 μB, so that energy may include the slab's own magnetism."]}, "run_times": ["a search for a fragment's poses with the learned potential PET-MAD (89 atoms): 531 s on 16 vCPUs (AMD EPYC).", "a search for a step's saddles with the learned potential PET-MAD (90 atoms): 749 s on 16 vCPUs (AMD EPYC).", "rev-vdW-DF2 search for a saddle and its ends in our DFT code, with the learned potential PET-MAD choosing the steps (90 atoms): 866 s on 16 vCPUs (AMD EPYC).", "rev-vdW-DF2 relaxation of a slab in our DFT code (84 atoms): 22 s on 16 vCPUs (AMD EPYC).", "rev-vdW-DF2 single point on a slab in our DFT code, with a search for lower electronic states, 3 runs (84 to 90 atoms): 16 to 771 s each on 16 vCPUs (AMD EPYC, Intel Xeon).", "r²SCAN+rVV10 single point on a slab in our DFT code, with a search for lower electronic states, 2 runs (84 to 90 atoms): 87 to 1,351 s each on 16 vCPUs (AMD EPYC).", "optB88-vdW single point on a slab in our DFT code, with a search for lower electronic states, 2 runs (84 to 90 atoms): 23 to 150 s each on 16 vCPUs (AMD EPYC).", "RPBE single point on a slab in our DFT code, with a search for lower electronic states, 2 runs (84 to 90 atoms): 21 to 542 s each on 16 vCPUs (AMD EPYC, Intel Xeon).", "searches for saddles and their ends with a learned potential, and not DFT (90 atoms): 27 s on one shared H100.", "rev-vdW-DF2 force constants of an adsorbate by finite differences in our DFT code (90 atoms): 661 s on 16 vCPUs (AMD EPYC)."]}